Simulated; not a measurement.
{"formula": "Sc2PtCu", "space_group": "P4/mmm", "property": "plasma frequency and Fermi velocity", "method": {"name": "r²SCAN", "program": "The DFT code and BoltzTraP2 26.3.1", "known_error": "In our tests on 28 metals, its plasma frequencies missed the measured ones by 13% in the median and were mostly too high, most of all in the magnets Fe and FeSn, at 1.7 and 2.6 times the measured."}, "notes": ["BoltzTraP2 interpolated the bands from 660 irreducible k-points. The sums over the Fermi surface are at 300 K, without spin–orbit coupling. The plasma frequency is Drude's, unscreened. All electrons are taken to have one mean free path λ, which isn't calculated. Correlations that make electrons heavier are left out."], "structure": {"cell": {"a": 4.593, "c": 3.286}, "sites": [["Sc", "2e", 0, 0.5, 0.5], ["Pt", "1a", 0, 0, 0], ["Cu", "1c", 0.5, 0.5, 0]], "relaxed_in": "r²SCAN", "starting_structure": "a calculated one from the Open Quantum Materials Database"}, "values": {"plasma_frequency_eV": 5.79, "rms_fermi_velocity_1e5_m_per_s": 5.85, "resistivity_times_mean_free_path_1e-16_ohm_m2": 8.99, "lowest_plasma_frequency_eV": 5.57, "highest_plasma_frequency_eV": 6.2, "resistivity_times_mean_free_path_along_best_axis_1e-16_ohm_m2": 8.25, "resistivity_times_mean_free_path_along_worst_axis_1e-16_ohm_m2": 9.4}, "ground_state": {"method": "r²SCAN", "program": "dft", "energy_above_hull_meV_per_atom": 18, "magnetic_order": "none"}, "notes_on_the_results": {"notes": ["The plasma frequency is 5.57 eV in the ab plane and 6.20 along c, with a root mean square of 5.79. On their own k-mesh, these sums have 0.65 states per eV and atom at the Fermi level.", "The resistivity times λ is 9.40 × 10⁻¹⁶ Ω m² in the ab plane and 8.25 along c, with a harmonic mean of 8.99.", "The remaining notes are on the crystal's structure and ground state.", "The crystal lies 18 meV per atom above another structure of this formula, one from the Materials Project in space group Fm-3m."]}, "run_times": {"this_property": ["r²SCAN single point with band energies, 5 runs (4 atoms, 576 k-points): from 6 s (bands at 110 k-points) to 9 s (bands at 660 k-points) on 4 vCPUs (Intel Xeon), summing to 35 s.", "BoltzTraP2, band interpolation and Boltzmann transport, 3 runs (4 atoms, 4 bands): from 8 s (272 irreducible k-points) to 10 s (660 irreducible k-points) on 4 vCPUs (Intel Xeon), summing to 27 s.", "Together these used 4.1 vCPU-minutes."]}}